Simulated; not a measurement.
{"material": "amorphous Co₇₄B₂₆", "nominal_atomic_percent": {"B": 26.0, "Co": 74.0}, "how_its_cells_were_made": "The learned potential PET-OMat-S 1.0 cooled 4 melts of about 100 atoms (starting temperature 2400 to 2700 K) at 66 to 74 K/ps, with its pressure corrected to DFT's, to 45% of their starting temperature, and then to 300 K in a few ps. VASP, in r²SCAN at one k-point, with collinear spin from a ferromagnetic start, then relaxed each glass's atoms and volume at 0 K. So fast a quench leaves more disorder than a real glass has, and the composition may really crystallise or unmix.", "cell": "Number 2 of 4. One cell's values scatter about the glass's.", "atoms_in_the_cell": {"B": 26, "Co": 74}, "structure": {"method": "A learned potential's quench, relaxed in r²SCAN by VASP.", "cubic_cell_side_angstrom": 9.786, "positions_angstrom": {"B": [[3.16, 3.0, 2.79], [3.39, 8.84, 3.89], [5.14, 5.87, 1.27], [3.94, 4.73, 5.69], [7.28, 7.68, 8.92], [6.4, 9.34, 6.04], [8.09, 3.65, 2.9], [4.32, 1.71, 6.88], [2.62, 9.18, 7.89], [1.24, 5.51, 8.51], [6.53, 2.87, 0.46], [7.99, 2.13, 5.48], [1.52, 3.84, 2.39], [2.95, 0.57, 6.62], [5.25, 1.74, 3.47], [3.0, 2.09, 4.41], [5.6, 5.19, 7.88], [9.14, 0.26, 8.48], [0.68, 4.32, 5.75], [8.25, 0.59, 1.84], [1.61, 6.73, 5.67], [7.9, 6.25, 5.99], [1.43, 9.72, 2.98], [5.58, 8.68, 8.97], [3.77, 3.11, 9.59], [8.17, 7.02, 3.01]], "Co": [[7.34, 6.68, 0.98], [5.57, 6.64, 9.14], [8.8, 1.68, 3.66], [3.69, 6.94, 2.53], [0.33, 8.3, 5.75], [8.58, 1.96, 7.45], [6.43, 7.59, 7.02], [3.35, 5.56, 8.99], [2.42, 4.04, 4.39], [9.29, 9.19, 3.69], [4.74, 2.53, 1.54], [6.51, 4.46, 2.0], [9.47, 2.84, 1.58], [4.73, 4.7, 3.53], [3.6, 8.04, 9.16], [6.99, 2.05, 2.21], [8.47, 8.91, 0.26], [0.08, 7.75, 1.87], [1.27, 2.05, 3.25], [4.29, 3.7, 7.53], [8.07, 1.65, 9.75], [7.07, 9.77, 8.13], [9.62, 6.41, 4.37], [0.01, 4.04, 3.86], [1.08, 9.01, 9.37], [4.61, 2.97, 5.23], [4.33, 0.57, 5.02], [1.85, 6.76, 0.52], [0.6, 1.86, 9.13], [7.57, 7.85, 4.82], [2.97, 1.41, 8.5], [5.12, 7.99, 4.96], [5.42, 1.82, 8.8], [1.77, 0.45, 4.88], [6.78, 0.5, 4.23], [0.25, 2.32, 5.61], [4.21, 6.69, 7.02], [1.71, 7.32, 7.77], [2.38, 2.56, 6.37], [5.33, 4.32, 9.69], [6.27, 0.32, 0.71], [7.54, 5.31, 4.06], [8.89, 8.14, 7.67], [5.93, 5.26, 5.88], [8.47, 0.17, 5.94], [2.25, 5.08, 6.71], [2.88, 8.42, 5.94], [7.6, 5.73, 7.94], [6.7, 3.08, 4.34], [6.29, 1.57, 6.41], [2.5, 8.73, 1.57], [1.55, 5.81, 2.76], [1.67, 7.89, 3.81], [5.24, 8.0, 1.14], [0.93, 0.38, 7.17], [9.56, 4.0, 8.13], [3.98, 0.38, 0.5], [5.09, 9.32, 2.91], [3.34, 4.66, 1.5], [7.33, 8.68, 2.4], [6.89, 3.48, 7.97], [9.78, 5.99, 6.82], [3.36, 6.36, 4.73], [0.39, 0.54, 1.44], [0.95, 4.57, 0.55], [9.02, 5.39, 2.04], [2.07, 3.56, 8.58], [4.7, 9.49, 7.36], [6.0, 6.75, 3.08], [9.41, 6.53, 9.41], [8.11, 4.26, 0.14], [8.34, 4.14, 6.03], [2.25, 2.35, 0.99], [3.31, 0.94, 2.79]]}}, "density": {"method": "The volume that VASP's r²SCAN gave after the learned potential's quench.", "known_error": "Against 31 measured amorphous metals it was 3% high on average, and its root-mean-square error in a change was 9%.", "g_per_cm3": 8.23}}